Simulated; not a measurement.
{"formula": "CsVO3", "space_group": "Pbcm", "property": "band gap under pressure", "method": {"name": "r²SCAN, from cells of slightly less and more volume with the shape and atoms relaxed, at 0 K", "program": "dft", "known_error": "In our tests of r²SCAN on nine mostly stiff crystals without moments, the gap's dE/d ln V was on average 1.0 eV from the measured one and its dE/dP 7 meV per GPa, though a soft crystal's error per GPa can be many times that."}, "notes": ["The remaining notes are on the crystal's structure and ground state.", "In a chromate or an alkali metal's vanadate, the gap in r²SCAN can be too wide, as four were by 15 to 23% in our tests."], "caution": "Some of these results are doubtful; see the notes after them.", "structure": {"cell": {"a": 5.458, "b": 12.305, "c": 5.783}, "sites": [["Cs", "4d", 0.0859, 0.0977, 0.25], ["V", "4d", 0.4494, 0.8279, 0.25], ["O", "4c", 0.4588, 0.25, 0], ["O", "4d", 0.1514, 0.8471, 0.25], ["O", "4d", 0.4102, 0.4451, 0.25]], "relaxed_in": "r²SCAN", "starting_structure": "a measured one from the Crystallography Open Database"}, "values": {"gap_slope_with_pressure_meV_per_GPa": 10.4, "gap_slope_with_log_volume_eV": -0.23, "least_direct_gap_slope_with_log_volume_eV": -0.06, "hydrostatic_bulk_modulus_GPa": 22.1}, "measured": ["Measured: bulk modulus 62.9 GPa (single crystal, linear P-V fit, diamond-anvil single-crystal XRD).", "Measured: bulk modulus 62.9 GPa (single crystal, isothermal, linear P-V fit, single-crystal XRD)."], "ground_state": {"method": "r²SCAN", "program": "dft", "energy_above_hull_meV_per_atom": 0, "band_gap_eV": 3.49, "magnetic_order": "none"}, "notes_on_the_results": {"notes": ["With 2% less and more volume (steps of 0.02 in ln V), and the shape and atoms relaxed, the pressure changes by +0.48 and −0.40 GPa, which is a bulk modulus of 22.1 GPa. Each 1% of volume changes a by 0.52%, b by 0.41% and c by 0.07%.", "The r²SCAN gap changes by +7 meV when squeezed and by −3 meV when stretched, so dE/d ln V is −0.23 eV and dE/dP is 10.4 meV per GPa. The two sides differ, so that slope is rough.", "The least direct gap changes by +4 meV when squeezed and by +1 meV when stretched, so its dE/d ln V is −0.06 eV and its dE/dP is 2.9 meV per GPa. The two sides differ, so that slope is rough.", "A slope of under 1 eV in the volume is within the method's error, so even its sign is unsure.", "The remaining notes are on the crystal's structure and ground state.", "Learned potentials relaxed some other structures of this formula and put them higher, and DFT didn't calculate them, so one may still be lower."]}, "run_times": {"this_property": ["r²SCAN relaxation in a fixed cell, 8 runs (20 atoms, 100 k-points): from 18 s (2 steps) to 24 s (4 steps) on 16 vCPUs, summing to 2.9 min.", "r²SCAN single point with band energies, 3 runs (20 atoms, 24 k-points): from 8 s (bands at 31 k-points) to 9 s (bands at 27 k-points) on 16 vCPUs (AMD EPYC), summing to 26 s.", "Together these used 53 vCPU-minutes."]}}